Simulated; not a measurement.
{"formula": "Ag3SnTe4", "space_group": "I-42m", "property": "relaxed structure and formation energy", "method": {"name": "r²SCAN+rVV10", "program": "dft", "known_error": "On compounds with a large volume per atom in our tests, it missed measured formation enthalpies by 0.06 eV per atom and volumes by 1.7% on average. Its competing phases and elements may have used one too. Put on one zero, their energies agreed within 0.13 meV per atom in nine of ten, but about one magnetic run in fifty ended in another state."}, "notes": ["A learned potential took the relaxation's first steps, and DFT finished it. No distortion of lower symmetry was looked for, except any that an order of spins or orbitals brings, so the crystal may be unstable against one.", "The values with spin–orbit coupling rest on a further run, with no atom moved. All the others leave it out.", "The hull is built from a list of measured and predicted phases of these elements, in the same method. Most of those were relaxed by a learned potential and then loosely by DFT, which in a few left the potential's cell as it was.", "In our tests the cohesive energies of 22 transition metals missed by 0.4 eV per atom on average, and a compound carries its elements' errors in proportion.", "The states at the Fermi level are averaged over about 0.1 eV.", "A label such as Ag1 counts that element's sites, in the structure's order.", "The formation energy is relative to fcc Ag, grey Sn and trigonal Te.", "Our list of phases has no other structure of this formula, so none was compared."], "values": {"formation_energy_eV_per_atom": -0.089, "energy_above_hull_meV_per_atom": 45, "cohesive_energy_eV_per_atom": 2.96, "band_gap_eV": 0.0, "states_at_fermi_level_per_eV_per_atom": 0.52, "unenhanced_sommerfeld_coefficient_mJ_per_K2_per_mol_of_atoms": 1.23, "density_g_per_cm3": 6.16, "volume_Å3_per_atom": 32.11, "magnetic_order": "none", "formation_energy_with_spin_orbit_eV_per_atom": -0.09, "band_gap_with_spin_orbit_eV": 0.0, "states_at_fermi_level_with_spin_orbit_per_eV_per_atom": 0.49, "dimensions_of_bonding": 3, "is_polar": false, "nearest_neighbours_Å": {"Ag–Te": 2.74, "Sn–Te": 2.78}, "neighbours": {"Ag1": "4 Te at 2.75 Å [AgTe₄ tetrahedron]", "Ag2": "4 Te at 2.74 Å [AgTe₄ tetrahedron]", "Sn": "4 Te at 2.78 Å [SnTe₄ tetrahedron]", "Te": "3 Ag (2 at 2.74 and 1 at 2.75 Å) and 1 Sn at 2.78 Å"}, "lowest_mixture_of_other_formulas": [{"formula": "AgSnTe2", "space_group": "R-3m", "share_of_atoms": 0.5, "formation_energy_eV_per_atom": -0.208, "structure_is_by_analogy": true}, {"formula": "Ag2Te", "space_group": "P2_1/c", "share_of_atoms": 0.375, "formation_energy_eV_per_atom": -0.081, "structure_is_from": "the Materials Project"}, {"formula": "Te", "share_of_atoms": 0.125}], "energy_above_that_mixture_meV_per_atom": 45}, "structure": {"cell": {"a": 6.314, "c": 12.888}, "sites": [["Ag", "2a", 0, 0, 0], ["Ag", "4d", 0, 0.5, 0.25], ["Sn", "2b", 0, 0, 0.5], ["Te", "8i", 0.2475, 0.2475, 0.1268]], "relaxed_in": "r²SCAN+rVV10", "before_relaxation": {"source": "a calculated one from the Alexandria database", "space_group": "I-42m", "cell": {"a": 6.432, "c": 12.977}, "sites": [["Ag", "2a", 0, 0, 0], ["Ag", "4d", 0, 0.5, 0.25], ["Sn", "2b", 0, 0, 0.5], ["Te", "8i", 0.2473, 0.2473, 0.1272]]}}, "notes_on_the_results": {"notes": ["Through its 4 Te, each Ag shares corners with 8 Ag (Ag–Te–Ag 109 to 111°) and 4 Sn. Through its 4 Te, Sn shares corners with 12 Ag.", "The relaxed crystal is itself among the listed phases, one from Alexandria.", "No lower state came from starting with parallel or opposed spins."]}, "run_times": {"relaxation_and_ground_state": ["The learned potential PET-MAD, first guess at the structure, which DFT may not use (8 atoms): 17 s on 4 vCPUs (Intel Xeon).", "r²SCAN+rVV10 single point, 9 runs (8 atoms): from 12 s (128 k-points, light settings) to 31 s (392 k-points) on 4 vCPUs (AMD EPYC), summing to 3.4 min.", "r²SCAN+rVV10 single point, 3 runs (16 atoms, 64 k-points, spin-polarised, light settings): 15 to 26 s each on 16 vCPUs (AMD EPYC), summing to 58 s.", "r²SCAN+rVV10 relaxation (8 atoms, 147 k-points, 5 steps): 11 s on 16 vCPUs (AMD EPYC).", "r²SCAN+rVV10 single point with band energies (8 atoms, 200 k-points, bands at 99 k-points): 15 s on 16 vCPUs (AMD EPYC).", "r²SCAN+rVV10 single point with density of states (8 atoms, 75 k-points, 600-point k-mesh for the density of states): 38 s on 4 vCPUs (AMD EPYC).", "r²SCAN+rVV10+SOC single point with density of states (8 atoms, 75 k-points, 600-point k-mesh for the density of states): 29 s on 16 vCPUs (AMD EPYC).", "Together these used 47 vCPU-minutes."]}}